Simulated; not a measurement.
{"formula": "CrW2TeO12", "space_group": "P1", "property": "spin–orbit splittings at the band edges", "method": {"name": "r²SCAN with spin–orbit coupling", "program": "dft", "known_error": "In our tests on 11 semiconductors with no atom heavier than tellurium, r²SCAN's split-off energies were typically 5% under the measured ones (in Carrier and Wei, arXiv:cond-mat/0403409), while its gaps are usually too narrow, and its spin splittings have had only one test against measurement (Sakano et al., arXiv:1205.3005)."}, "notes": ["The bands, and so the gap, were made self-consistent with spin–orbit coupling, with no atom moved.", "Coordinates of k are in the reciprocal axes of the conventional cell.", "The remaining notes are on the crystal's structure and ground state.", "The gap in r²SCAN is typically 20 to 30% too narrow, by our tests."], "structure": {"cell": {"a": 5.054, "b": 5.268, "c": 7.286, "alpha": 92.97, "beta": 89.99, "gamma": 90.06}, "sites": [["Cr", "1a", 0, 0, 0], ["W", "1a", 0.5105, 0.4973, 0.0346], ["W", "1a", 0.9862, 0.9291, 0.4994], ["Te", "1a", 0.4982, 0.4286, 0.5355], ["O", "1a", 0.1021, 0.9455, 0.7916], ["O", "1a", 0.1861, 0.2337, 0.0779], ["O", "1a", 0.1977, 0.6323, 0.4842], ["O", "1a", 0.298, 0.7519, 0.082], ["O", "1a", 0.2959, 0.1294, 0.4818], ["O", "1a", 0.3933, 0.4275, 0.7869], ["O", "1a", 0.5957, 0.4238, 0.2812], ["O", "1a", 0.699, 0.7305, 0.5848], ["O", "1a", 0.7138, 0.1345, 0.976], ["O", "1a", 0.7995, 0.2264, 0.587], ["O", "1a", 0.8072, 0.6492, 0.9833], ["O", "1a", 0.8957, 0.9336, 0.2707]], "relaxed_in": "r²SCAN", "starting_structure": "a calculated one from the Alexandria database"}, "values": {"r²SCAN_gap_without_the_coupling_eV": 2.04, "r²SCAN_gap_with_the_coupling_eV": 2.01, "valence_top_at": "Γ", "conduction_bottom_at": "near k = (0.4, 0.06, −0.4)", "valence_spin_splitting_meV": 0, "valence_spin_splitting_coefficient_α_eV_Å": "under 0.05", "conduction_spin_splitting_meV": 38, "conduction_spin_splitting_coefficient_α_eV_Å": 0.16}, "ground_state": {"method": "r²SCAN", "program": "dft", "energy_above_hull_meV_per_atom": 55, "magnetic_order": "none"}, "notes_on_the_results": {"notes": ["Without the coupling, the valence edge at Γ has three levels within 227 meV. With it, the second pair of levels there lies 81 meV lower than the first, and the third 225 meV lower. The closest fit to one threefold level has a split-off energy of under 1 meV. That doesn't count as a value, since unrelated levels can fit so small an energy by chance.", "Without the coupling, the conduction edge isn't a threefold level that lies clear of the other bands, so it gets no split-off energy.", "Spins at the valence edge: the band's two branches lie within 1 meV of each other. Near Γ they have no splitting that is linear in k, or one with a coefficient under 0.05 eV Å. The fit gives about 0.011, which is too small to be resolved here.", "Spins at the conduction edge: the band's two branches lie 38 meV apart. The edge lies 0.176 Å⁻¹ from the zone-boundary point k = (0.5, 0, 0.5), where time reversal makes them meet, and 22 meV lower than the band there. Near that point they part by 2αk, with a linear coefficient α of 0.16 eV Å roughly along [3 −2 0] and next to nothing across it. The spins keep mostly to one axis, along [1 −2 −3]. Their component along it makes up 94% of their squared length, with each direction of k weighted by its splitting squared. Rashba's pattern makes up 44% of the spins' squared length, with the same weights."]}, "run_times": {"this_property": ["r²SCAN+SOC single point with band energies (16 atoms, 60 k-points, with a search for the band edges over many further k-points): 55 s on 16 vCPUs (AMD EPYC)."]}}